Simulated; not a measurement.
{"formula": "SnNbS2", "space_group": "P6_3/mmc", "property": "Seebeck coefficient against doping and temperature", "of": {"carriers": "electrons"}, "method": {"name": "Boltzmann equation at a constant relaxation time, on r²SCAN's bands with spin–orbit coupling", "program": "The DFT code and BoltzTraP2 26.3.1", "known_error": "In our tests on six undoped semimetals at 300 K, it had the wrong sign in four, and missed the measured coefficients by 9 to 177 μV/K. In later tests with the DFT code on ScAs and WSi₂, whose bands overlap by over 1 eV, it had the right signs, and missed their small coefficients by up to 7 μV/K. Our only test on a doped crystal whose bands overlap by over 0.1 eV in r²SCAN was Cu₃SbSe₄, which is really a semiconductor, and there it missed measured coefficients by up to 340 μV/K."}, "notes": ["Each mass is that of one parabolic band with as many electrons and the same conductivity or Seebeck coefficient. Those are of the electrons alone, and count the undoped crystal's own among them.", "The values without an axis are for grains of all orientations side by side.", "While one sign of carrier conducts, the coefficient depends on how the relaxation time changes with energy, and not on its length. The second set of values has scattering in proportion to the density of states, which in doped crystals missed measurements by more, nearly always falling short, and sometimes had the wrong sign. Among undoped semimetals it had the measured sign in CoSi, NbP, NbAs, TaAs and ScAs, but on r²SCAN's bands not in Fe₂VAl.", "Doping only moves the Fermi level in the static crystal's bands, which is crude at 10²¹ per cm³. Phonon drag and polarons are left out, and whether the crystal can be so doped or so heated isn't calculated."], "caution": "Some of these results are doubtful; see the notes after them.", "structure": {"cell": {"a": 3.345, "c": 17.426}, "sites": [["Sn", "2a", 0, 0, 0], ["Nb", "2c", "1/3", "2/3", 0.25], ["S", "4e", 0, 0, 0.161]], "relaxed_in": "r²SCAN", "starting_structure": "a measured one from the Crystallography Open Database"}, "values": {"seebeck_coefficient_microvolt_per_K": null}, "ground_state": {"method": "r²SCAN", "program": "dft", "energy_above_hull_meV_per_atom": 0, "magnetic_order": "none"}, "notes_on_the_results": {"notes": ["The interpolation puts a band edge 68 meV beyond every calculated level, which is more than our check allows. So the figures are only a guide, and aren't counted as this crystal's values.", "The undoped crystal's own electrons and holes change the coefficient by 10 μV/K or more up to 10²¹ per cm³ at 300 K, up to 10²¹ at 600 K and up to 10²¹ at 900 K, and the second set's often at heavier doping and lower temperature too. Those values hang on the overlap, and on giving electrons and holes the same relaxation time. r²SCAN can close a real gap.", "The bands have an overlap of 3.78 eV, against an overlap of 3.99 eV without spin–orbit coupling. A narrow gap or an overlap can change much with the method, and these results with it.", "Within 0.3 eV of their bottom, the conduction bands have minima at K (2 valleys). Valleys with a barrier of under 15 meV between them count as one.", "BoltzTraP2 interpolated the bands from 703 k-points that symmetry leaves distinct, and misses further points in and around the overlap by about 6 meV.", "If the real crystal has a gap, even HSE06 may leave it too narrow or closed, since the structure was relaxed without one, which can move the bonds that set it.", "The undoped values hang on the overlap, and the coefficient above all on the assumption that electrons and holes have the same relaxation time. At 300 K the two sets disagree even in its sign, so the bands alone don't settle it.", "The highest power factor is sought among the dopings of 10¹⁷ to 10²¹ per cm³ that give the coefficient the carriers' own sign, and leave the Fermi level within 0.5 eV of the overlap. At 300, 600 and 900 K it is still rising at one of those limits. At 300, 600 and 900 K its coefficient is under 100 μV/K in size, so the carriers' own conduction of heat would leave a poor thermoelectric."]}, "run_times": {"this_property": ["r²SCAN+SOC single point with band energies, 4 runs (8 atoms, 432 k-points): from 11 s (bands at 32 k-points) to 42 s (bands at 252 k-points) on 16 vCPUs (AMD EPYC), summing to 1.8 min.", "BoltzTraP2, band interpolation and Boltzmann transport (8 atoms, 17 bands, 703 irreducible k-points): 75 s on 4 vCPUs (Intel Xeon).", "BoltzTraP2, band interpolation and search for valleys (8 atoms, 17 bands, 703 irreducible k-points): 49 s on 4 vCPUs (Intel Xeon).", "Together these used 38 vCPU-minutes."]}}